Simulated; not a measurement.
{"formula": "Ca2Y2In3", "space_group": "R-3m", "property": "electric field gradients and quadrupole couplings", "method": {"name": "r²SCAN", "program": "dft", "known_error": "In our tests on 74 crystals, 83 quadrupole couplings of various elements lay typically 10% from the measured ones, and within 25% four times in five, though small ones can be far off."}, "notes": ["The gradients are for atoms at rest. Vzz is the tensor's principal value of largest size. A coupling is the size of eQVzz/h, for the isotope's tabulated quadrupole moment Q (Stone, IAEA, INDC(NDS)-0833, 2021). A site's number counts its element's sites in the structure's order.", "Spin–orbit coupling is left out, which can move the gradients at and beside In. In our tests it moved some heavy elements' by next to nothing, and Bi's in Bi₂Se₃ by over half."], "caution": "Some of these results are doubtful; see the notes after them.", "values": {"sites": {"Ca": {"Vzz_1e21_V_per_m2": -0.13, "asymmetry": 0.0, "isotope": "43Ca", "quadrupole_coupling_size_MHz": 0.125, "highest_NQR_line_MHz": 0.027}, "Y": {"Vzz_1e21_V_per_m2": 1.55, "asymmetry": 0.0}, "In1": {"Vzz_1e21_V_per_m2": 6.09, "asymmetry": 0.0, "Vzz_axis": "along c (towards a neighbouring Ca)", "isotope": "115In", "quadrupole_coupling_size_MHz": 114, "highest_NQR_line_MHz": 18.9}, "In2": {"Vzz_1e21_V_per_m2": 3.69, "asymmetry": 0.0, "Vzz_axis": "along c (along its bonds to Ca and Y)", "isotope": "115In", "quadrupole_coupling_size_MHz": 68.9, "highest_NQR_line_MHz": 11.5}}}, "structure": {"cell": {"a": 5.254, "c": 26.722}, "sites": [["Ca", "6c", 0, 0, 0.1286], ["Y", "6c", 0, 0, 0.3777], ["In", "3a", 0, 0, 0], ["In", "6c", 0, 0, 0.2516]], "relaxed_in": "r²SCAN", "starting_structure": "a calculated one from the Alexandria database"}, "ground_state": {"method": "r²SCAN", "program": "dft", "energy_above_hull_meV_per_atom": 95, "magnetic_order": "none"}, "notes_on_the_results": {"notes": ["By Löwdin's projections, In1's p orbital along the axis of Vzz holds 0.71 electrons, and the two across it 0.77 each on average; In2's p orbital along the axis of Vzz holds 0.91 electrons, and the two across it 0.95 each on average. These counts move charge from anions to cations, so they compare only between sites with like neighbours, and to about 0.03 electron. In our tests an imbalance of under 0.2 electron followed the gradient poorly.", "At Ca and Y, a coarser mesh of k-points may change the gradient by up to a quarter, or by 0.04 × 10²¹ V/m² where it is small."]}, "run_times": {"this_property": ["r²SCAN single point with electric field gradients (7 atoms, 2,048 k-points): 20 s on 16 vCPUs (Intel Xeon).", "r²SCAN single point with electric field gradients (7 atoms, 864 k-points): 41 s on 4 vCPUs (Intel Xeon).", "r²SCAN single point (7 atoms, 500 k-points): 38 s on 4 vCPUs (Intel Xeon).", "Together these used 11 vCPU-minutes."]}}